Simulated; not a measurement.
{"formula": "CeAl2", "space_group": "Fd-3m", "property": "relaxed structure and ground state", "method": {"name": "rVV10", "program": "VASP 6.6.1", "in_general": "The crystal is relaxed with density functional theory in VASP, a plane-wave PAW code, using rVV10, a nonlocal van der Waals functional, with spin. DFT starts from a learned potential's guess (PET-MAD or PET-OMat) where that lies near the starting structure, and from the starting structure too where the guess goes far. A few collinear magnetic orders are tried wherever a moment survives, and the relaxation keeps the starting symmetry unless such an order lowers it. All this is at 0 K, for perfectly ordered crystals, without zero-point energy, spin–orbit coupling or a Hubbard U. VASP gives the energies, forces and stresses, and our own optimiser moves the atoms and the cell, with the stress corrected for the finite cutoff.", "caveats": ["A partly filled f shell can have several states, which VASP didn't search, so this one may not be the lowest. We haven't tested this functional against measurements on such crystals."]}, "notes": ["Ce's 4f electrons are in the valence. Functionals often place such levels poorly, and we haven't tested rVV10 on them.", "A partly filled f shell can have several states, which VASP didn't search, so this one may not be the lowest. We haven't tested this functional against measurements on such crystals."], "values": {"volume_Å3_per_atom": 21.12, "density_g_per_cm3": 5.09, "formation_energy_eV_per_atom": -0.465, "band_gap_eV": 0.0, "magnetic_order": "ferromagnetic", "net_spin_moment_μB_per_formula_unit": 0.91, "largest_atomic_spin_moment_μB": 0.74}, "structure": {"origin_choice": 2, "cell": {"a": 7.973}, "sites": [["Ce", "8a", 0.125, 0.125, 0.125], ["Al", "16d", 0.5, 0.5, 0.5]], "relaxed_in": "rVV10", "starting_structure": "a measured one from the Crystallography Open Database", "before_relaxation": {"space_group": "Fd-3m", "origin_choice": 2, "cell": {"a": 8.05}, "sites": [["Ce", "8a", 0.125, 0.125, 0.125], ["Al", "16d", 0.5, 0.5, 0.5]]}}, "measured": ["Measured at an unlisted temperature: a = 8.050 Å (Lees and Coles, Journal of Magnetism and Magnetic Materials 116, 386, 1992; COD 1540243). The relaxed volume is 2.8% smaller."], "notes_on_the_results": {"notes": ["Relaxed CeAl₂: space group Fd-3m, 6 atoms in the primitive cell, 21.12 Å³ per atom, 5.09 g/cm³", "Neighbours: Ce has 12 Al at 3.31 Å and 4 Ce at 3.45 Å. Al has 6 Al at 2.82 Å and 6 Ce at 3.31 Å [icosahedron].", "Formation energy: −0.465 eV per atom, from fcc Ce (space group Fm-3m) and fcc Al (space group Fm-3m).", "Magnetism: ferromagnetic, with a net moment of 0.91 μB per formula unit (μ₀M = 0.168 T). The moments within atomic spheres, whose radii are about 0.4 of each atom's shortest bond and so grow with it, are Ce 0.74 μB.", "This is the lowest state found from seven collinear starts. On the structure relaxed from parallel spins, rougher runs with fewer k-points give the states these energies in meV per Ce, by the share of Ce–Ce pairs that are opposed: parallel, 0; 1/4 at 3.45 Å and 7/12 at 6.61 Å (0.6 μB on Ce), +7.3; half at 3.45 Å and half at 6.61 Å (0.5 μB on Ce), +10.6; 1/4 at 3.45 Å and 3/4 at 6.61 Å (0.6 μB on Ce), +11.4. With the full k-points, and relaxed only where that promised a gain, the best other state of short period lies 12.7 meV per Ce higher. An order that turns over less often, as with two layers up and two down, or unevenly, as with one spin in four, lies closer to parallel spins, at +11.3 meV per Ce with the full k-points, but isn't counted as the best other state. The list leaves out further states, from +14.1 up.", "Band gap (rVV10): none, so it is a metal. The density of states at the Fermi level, averaged over about 0.1 eV, is 2.15 per eV per atom. Its spin polarisation is 63%, in favour of the majority spin."]}, "run_times": {"this_calculation": ["VASP, rVV10 single point, 11 runs: from 34 s (6 atoms, 4×4×4 k-mesh, spin-polarised, light settings) to 6.8 min (12 atoms, 216 k-points, spin-polarised) on 16 vCPUs, summing to 20 min.", "VASP, rVV10 single point, 2 runs (24 atoms, spin-polarised): 8.8 min (64 k-points, light settings) and 12 min (108 k-points) on 32 vCPUs (AMD EPYC).", "The learned potential PET-OMat, finite-difference Hessian to precondition DFT's relaxation (6 atoms): 9 s on 4 vCPUs (AMD EPYC).", "VASP, rVV10 relaxation (6 atoms, 6×6×6 k-mesh, spin-polarised, 3 steps): 2.8 min on 16 vCPUs (AMD EPYC).", "VASP, rVV10 single point with band energies (6 atoms, 432 k-points, bands at 45 k-points, spin-polarised): 84 s on 16 vCPUs (AMD EPYC).", "Together these used 17 vCPU-hours."]}}